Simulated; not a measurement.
{"material": "amorphous SiO₂/largely crystalline HfO₂ with an oxide layer of 75% Zr and 25% Pb", "family": "dipole layers between amorphous silica and largely crystalline hafnia", "design": {"dopant": "Zr", "codopant": "Pb", "share": 25}, "added_cations_1e14_per_cm2": {"Pb": 1.81, "Zr": 5.44}, "method": "Learned potentials made this structure. NEP89 quenched the two films, and PET-MAD relaxed them, and then, with every mass set to 25 u, melted the middle of the stack at 5000 K, held it at 3200 K for 4.5 ps, cooled it to 1400 K in 9 ps and then to 100 K, and relaxed it. r²SCAN at 500 eV (PAW, Γ point, dipole correction) then relaxed it for up to 12 steps, towards 0.12 eV/Å. Atoms tagged 0 stayed where the potentials put them, and those tagged 2 moved as one body. The undoped stacks' and crystalline oxides' values were calculated beforehand in the DFT code, with the same PAW files. A threshold shift is the vacuum step of a blank, which is the same stack with a layer of HfO₂, less this stack's.", "check_against_measurements": "This method missed its check: for six elements, differences between mean shifts were 0.32 V off, where 0.25 was allowed and predicting no change gives 0.44. That supports a large change's direction, and not its size. The other quantities are unchecked. No measured shift was compared for Pb. No measured shift was compared for Zr.", "limits": "There is no silicon channel, gate metal or fixed charge, and the layer was put at the interface by hand. The potentials have no explicit long-range electrostatics. PET-MAD's energies favour large dipoles more than r²SCAN's do, so it probably exaggerates differences between layers. The slab's free faces can set its gap. The melt's height is fixed by an assumed volume for each oxide, which the added thickness mostly repeats.", "note": "This is one small glass. Its step scatters from glass to glass by 0.6 to 1.2 V, depending on the layer, so only the mean of many is a prediction. A state's shares are as the DFT code divides it among the atoms, and another division would give other shares.", "zero_of_the_shifts": "The blank only adds HfO₂ to HfO₂, which should shift nothing, yet its vacuum step lies 0.26 ± 0.05 V from that of the stack with no layer, for an unknown cause. So the zero of these shifts is unsure by about that much, and those from the blank were mostly more negative than the measured ones. This layer's mean shift is negative from the blank and positive from the stack with no layer, so the calculation doesn't show which way it moves a threshold.", "threshold_shift_of_all_cells_V": {"mean": -0.246, "standard_error": 0.059, "cells": 128, "mean_from_the_stack_with_no_layer": 0.019}, "r2SCAN": {"vacuum_step_hafnia_less_silica_eV": -1.186, "slab_gap_eV": 3.66, "highest_filled_state_shares": {"O": 0.94, "Si": 0.0, "Hf": 0.05, "Zr": 0.01, "Pb": 0.0}, "lowest_empty_state_shares": {"O": 0.38, "Si": 0.01, "Hf": 0.03, "Zr": 0.11, "Pb": 0.48}, "threshold_shift_V": -0.09, "largest_force_left_eV_per_angstrom": 0.091, "dopants": {"Pb": {"effective_coordination_number": 3.32, "oxygen_bond_angstrom": 2.364, "share_of_its_oxygens_on_Si": 0.43, "share_of_its_oxygens_on_Hf": 0.43}, "Zr": {"effective_coordination_number": 4.96, "oxygen_bond_angstrom": 2.066, "share_of_its_oxygens_on_Si": 0.39, "share_of_its_oxygens_on_Hf": 0.54}}, "Si_O_Si_bridges": 42, "oxygens_on_one_Si": 12, "O_O_bonds": 0}, "structure_from_the_learned_potentials": {"cell_angstrom": [10.5, 10.5, 29.0], "elements": "O O O O O O Si O Si Si Si O O O O O Si Si Si O O O O O O Si Si Si O O O Si O O O O Si O O O O Si O O O O Si Si O O Si Si O O Si O O O O O Si Si Si Si O O O Si O O O Si O O Hf O O Hf Hf Hf O O O Hf O O O O Hf O O O Hf O O Hf O O O O Hf O Hf O O Hf O O O O O O Hf Hf Hf O Hf Hf O O O Hf Hf O Hf O O O Hf O Hf O O O O O O O O Hf Hf O O Hf O O Zr O Zr Pb O O Pb O Zr O O O O O Zr O O Zr Zr O", "tags": "0100011001001011101011011001110111101000011011110111000011000001101010102222111211211221221221212221112212222111221111111222111212112121212222111111111111111111111111", "positions_angstrom": [[2.609, 7.785, 8.09], [6.303, 5.707, 11.314], [5.663, 5.964, 8.307], [4.306, 8.141, 6.142], [8.296, 1.01, 5.979], [6.144, 8.23, 11.367], [8.876, 3.166, 10.961], [8.242, 5.737, 7.302], [5.286, 4.387, 8.241], [8.956, 3.758, 13.86], [10.488, 8.053, 6.256], [6.395, 3.799, 7.232], [2.816, 10.02, 11.508], [2.153, 3.563, 5.522], [5.262, 3.826, 9.748], [0.775, 0.049, 10.016], [3.786, 3.283, 13.407], [8.825, 5.439, 5.816], [1.254, 7.28, 8.899], [3.838, 4.085, 7.579], [4.473, 1.023, 10.035], [2.498, 4.172, 13.819], [0.274, 1.742, 5.812], [7.28, 3.262, 11.237], [5.173, 7.122, 14.92], [6.728, 1.001, 6.309], [0.624, 3.317, 6.056], [3.731, 7.287, 15.679], [7.761, 6.989, 9.562], [9.144, 1.682, 10.357], [6.477, 1.127, 7.937], [5.642, 0.317, 9.093], [7.769, 4.839, 13.747], [6.784, 10.376, 10.17], [3.43, 1.867, 12.567], [6.797, 8.0, 7.326], [0.443, 4.137, 9.146], [1.538, 8.068, 5.738], [9.853, 0.628, 8.006], [2.889, 5.972, 6.067], [6.051, 10.086, 5.885], [1.346, 9.48, 11.061], [0.899, 2.612, 9.67], [4.785, 4.361, 5.162], [5.286, 0.05, 12.305], [1.119, 5.646, 9.225], [3.956, 0.668, 11.563], [10.426, 1.262, 9.437], [9.567, 6.902, 5.518], [9.472, 4.258, 9.88], [6.594, 9.757, 11.675], [7.183, 7.022, 11.076], [9.976, 4.324, 5.486], [4.895, 9.647, 8.207], [7.15, 6.618, 8.119], [6.222, 2.207, 5.325], [0.392, 9.4, 12.353], [1.33, 8.027, 10.328], [7.487, 4.775, 5.053], [0.604, 3.731, 7.611], [3.409, 4.463, 6.045], [5.507, 8.925, 6.888], [6.265, 3.812, 5.611], [5.931, 4.164, 11.188], [2.514, 7.244, 14.6], [0.049, 7.833, 7.908], [9.599, 3.432, 12.399], [2.859, 7.511, 6.507], [8.383, 7.185, 12.118], [9.984, 9.557, 5.907], [7.799, 9.838, 12.751], [9.77, 0.587, 6.4], [8.864, 3.528, 21.933], [1.871, 8.779, 21.94], [7.114, 10.193, 22.418], [3.614, 1.133, 23.947], [0.06, 4.582, 20.218], [1.845, 8.252, 19.874], [2.078, 2.9, 19.884], [5.366, 2.28, 23.521], [3.615, 4.583, 20.286], [7.199, 4.607, 20.166], [3.62, 8.824, 23.898], [0.228, 0.494, 18.639], [8.236, 7.78, 15.162], [1.868, 6.057, 22.13], [7.117, 6.384, 23.942], [10.448, 7.298, 20.036], [7.116, 4.943, 22.417], [1.867, 3.529, 21.936], [1.803, 6.503, 18.667], [5.369, 3.526, 21.934], [3.616, 10.192, 22.422], [7.104, 7.33, 20.037], [8.866, 8.777, 21.936], [6.979, 5.779, 18.511], [0.118, 6.383, 23.945], [5.365, 0.806, 22.133], [7.117, 1.134, 23.943], [10.057, 4.037, 15.052], [9.652, 8.141, 16.52], [4.612, 2.984, 14.825], [8.865, 2.28, 23.518], [3.618, 3.575, 23.892], [5.007, 1.705, 18.181], [1.868, 7.528, 23.522], [1.867, 0.807, 22.132], [0.116, 1.135, 23.945], [3.618, 6.382, 23.943], [3.709, 2.031, 20.477], [9.158, 4.101, 18.059], [0.01, 6.676, 13.69], [0.116, 10.194, 22.421], [3.617, 4.943, 22.416], [8.786, 8.46, 19.837], [6.989, 2.1, 19.962], [5.24, 3.118, 19.916], [3.659, 5.75, 18.562], [8.882, 1.54, 18.5], [10.354, 9.304, 15.102], [1.517, 9.317, 18.151], [5.367, 7.529, 23.518], [1.866, 2.28, 23.52], [0.116, 8.825, 23.896], [5.344, 8.406, 19.811], [3.547, 9.713, 19.996], [9.144, 9.46, 18.024], [8.866, 0.804, 22.13], [10.455, 5.804, 18.603], [5.365, 8.777, 21.934], [6.89, 0.696, 18.513], [7.214, 9.913, 20.195], [5.367, 6.055, 22.128], [0.19, 2.053, 20.07], [7.114, 8.826, 23.893], [3.221, 1.134, 16.301], [7.116, 3.577, 23.894], [0.266, 6.453, 16.544], [0.114, 3.576, 23.892], [0.116, 4.944, 22.418], [8.867, 7.529, 23.521], [8.867, 6.056, 22.131], [0.062, 9.834, 20.313], [8.934, 3.106, 19.881], [7.135, 5.338, 16.534], [8.329, 2.376, 14.512], [3.478, 10.28, 17.869], [0.075, 1.354, 16.573], [9.042, 2.571, 16.54], [1.308, 0.558, 14.815], [3.628, 8.649, 16.578], [3.45, 5.859, 16.492], [6.491, 1.032, 14.536], [5.362, 6.902, 18.3], [4.019, 2.914, 16.827], [7.295, 1.425, 16.639], [8.746, 6.91, 18.182], [5.259, 4.278, 18.194], [4.905, 3.913, 12.398], [2.597, 3.788, 18.018], [6.937, 6.247, 14.888], [5.524, 9.683, 18.219], [3.66, 7.252, 20.068], [9.466, 8.388, 13.298], [1.262, 5.714, 14.753], [2.083, 1.238, 18.647]]}, "structure_after_r2SCAN": {"cell_angstrom": [10.5, 10.5, 29.0], "elements": "O O O O O O Si O Si Si Si O O O O O Si Si Si O O O O O O Si Si Si O O O Si O O O O Si O O O O Si O O O O Si Si O O Si Si O O Si O O O O O Si Si Si Si O O O Si O O O Si O O Hf O O Hf Hf Hf O O O Hf O O O O Hf O O O Hf O O Hf O O O O Hf O Hf O O Hf O O O O O O Hf Hf Hf O Hf Hf O O O Hf Hf O Hf O O O Hf O Hf O O O O O O O O Hf Hf O O Hf O O Zr O Zr Pb O O Pb O Zr O O O O O Zr O O Zr Zr O", "tags": "0100011001001011101011011001110111101000011011110111000011000001101010102222111211211221221221212221112212222111221111111222111212112121212222111111111111111111111111", "positions_angstrom": [[2.609, 7.785, 8.09], [6.256, 5.527, 11.325], [5.663, 5.964, 8.307], [4.306, 8.141, 6.142], [8.296, 1.01, 5.979], [6.133, 8.081, 11.292], [8.947, 3.04, 10.868], [8.242, 5.737, 7.302], [5.286, 4.387, 8.241], [9.218, 3.379, 13.724], [10.488, 8.053, 6.256], [6.395, 3.799, 7.232], [2.882, 9.807, 11.435], [2.153, 3.563, 5.522], [5.298, 3.722, 9.692], [0.909, 0.006, 9.929], [3.843, 3.023, 13.297], [8.825, 5.439, 5.816], [1.254, 7.234, 8.872], [3.838, 4.085, 7.579], [4.51, 0.961, 10.035], [2.574, 3.961, 13.572], [0.274, 1.742, 5.812], [7.358, 3.114, 11.136], [5.384, 6.676, 14.598], [6.728, 1.001, 6.309], [0.624, 3.317, 6.056], [3.988, 6.829, 15.439], [7.766, 6.872, 9.6], [9.203, 1.545, 10.31], [6.477, 1.127, 7.937], [5.674, 0.285, 9.082], [7.913, 4.308, 13.633], [6.813, 10.261, 10.118], [3.392, 1.623, 12.517], [6.797, 8.0, 7.326], [0.462, 4.101, 9.139], [1.538, 8.068, 5.738], [9.853, 0.628, 8.006], [2.889, 5.972, 6.067], [6.051, 10.086, 5.885], [1.37, 9.404, 10.996], [0.941, 2.581, 9.652], [4.785, 4.361, 5.162], [5.312, -0.137, 12.248], [1.131, 5.61, 9.206], [3.988, 0.484, 11.515], [10.504, 1.208, 9.407], [9.567, 6.902, 5.518], [9.464, 4.175, 9.798], [6.613, 9.591, 11.593], [7.141, 6.838, 11.105], [9.976, 4.324, 5.486], [4.895, 9.647, 8.207], [7.15, 6.618, 8.119], [6.222, 2.207, 5.325], [0.397, 9.356, 12.272], [1.287, 7.939, 10.314], [7.487, 4.775, 5.053], [0.604, 3.731, 7.611], [3.409, 4.463, 6.045], [5.507, 8.925, 6.888], [6.265, 3.812, 5.611], [5.988, 3.968, 11.131], [2.722, 6.901, 14.409], [0.049, 7.833, 7.908], [9.81, 3.248, 12.223], [2.859, 7.511, 6.507], [8.222, 6.901, 12.293], [9.984, 9.557, 5.907], [7.828, 9.666, 12.661], [9.77, 0.587, 6.4], [9.234, 2.924, 21.681], [2.241, 8.175, 21.688], [7.485, 9.589, 22.166], [3.985, 0.529, 23.695], [0.421, 4.026, 19.954], [2.185, 7.71, 19.612], [2.46, 2.354, 19.652], [5.736, 1.676, 23.269], [3.988, 4.013, 20.026], [7.555, 4.017, 19.904], [3.99, 8.22, 23.646], [0.619, -0.024, 18.409], [8.446, 7.484, 15.002], [2.238, 5.454, 21.878], [7.487, 5.78, 23.69], [10.797, 6.744, 19.796], [7.486, 4.339, 22.165], [2.237, 2.926, 21.684], [2.14, 5.972, 18.415], [5.739, 2.922, 21.682], [3.986, 9.588, 22.17], [7.45, 6.74, 19.809], [9.236, 8.173, 21.684], [7.326, 5.24, 18.243], [0.488, 5.78, 23.692], [5.735, 0.202, 21.88], [7.487, 0.53, 23.691], [10.326, 3.717, 14.874], [9.879, 7.688, 16.355], [4.615, 2.717, 14.707], [9.235, 1.677, 23.266], [3.988, 2.971, 23.64], [5.438, 1.135, 17.915], [2.239, 6.924, 23.27], [2.237, 0.203, 21.88], [0.486, 0.531, 23.693], [3.988, 5.778, 23.691], [4.106, 1.473, 20.192], [9.459, 3.604, 17.8], [0.157, 6.432, 13.385], [0.486, 9.59, 22.169], [3.987, 4.339, 22.164], [9.115, 7.898, 19.618], [7.392, 1.5, 19.697], [5.651, 2.54, 19.648], [3.998, 5.223, 18.309], [9.29, 1.039, 18.228], [10.6, 8.864, 14.951], [1.848, 8.795, 17.903], [5.737, 6.926, 23.266], [2.237, 1.676, 23.268], [0.486, 8.221, 23.644], [5.694, 7.83, 19.573], [3.903, 9.15, 19.756], [9.384, 9.0, 17.838], [9.236, 0.2, 21.878], [10.799, 5.284, 18.362], [5.735, 8.174, 21.681], [7.318, 0.095, 18.242], [7.576, 9.334, 19.976], [5.737, 5.451, 21.876], [0.569, 1.502, 19.833], [7.484, 8.222, 23.641], [3.644, 0.548, 16.054], [7.487, 2.973, 23.642], [0.537, 6.038, 16.31], [0.484, 2.972, 23.639], [0.486, 4.34, 22.166], [9.237, 6.926, 23.269], [9.237, 5.452, 21.878], [0.435, 9.273, 20.06], [9.294, 2.566, 19.621], [7.439, 5.083, 16.247], [8.773, 1.898, 14.29], [3.889, 9.75, 17.65], [0.527, 0.873, 16.322], [9.465, 2.029, 16.302], [1.789, -0.099, 14.617], [3.974, 8.163, 16.37], [3.731, 5.429, 16.262], [6.811, 0.747, 14.306], [5.703, 6.356, 18.077], [4.294, 2.362, 16.658], [7.763, 0.798, 16.359], [9.086, 6.409, 17.975], [5.608, 3.728, 17.918], [5.007, 3.564, 12.315], [2.896, 3.286, 17.786], [7.194, 5.923, 14.555], [5.918, 9.112, 17.996], [3.996, 6.694, 19.826], [9.61, 8.123, 13.218], [1.41, 5.421, 14.483], [2.478, 0.723, 18.377]]}, "run_times": ["melt and quench of 2 cells with the learned potential PET-MAD, 64 runs (166 atoms): 2,293 to 5,320 s each on 4 vCPUs (AMD EPYC, Intel Xeon).", "r²SCAN relaxation, 128 runs (166 atoms): 128 to 1,080 s each on 16 vCPUs (AMD EPYC, Intel Xeon).", "HSE06 single point, 4 runs (166 atoms): 468 to 737 s each on 16 vCPUs (AMD EPYC, Intel Xeon)."]}